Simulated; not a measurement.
{"series": "Guests on Se's site in As2Se3 (C2/m)", "what_changes": "the guest", "about": "These values are gathered from the members' own records, and the series may have further members that aren't given here. A pair of members is compared in the methods that have both. The methods disagree on it if two put it in opposite orders, each by more than any stated margin, and it's otherwise too close to tell if one is within that margin. Signs are counted likewise. A percentage is null where the mean size is within the margin. Agreement between methods doesn't show that they're right.", "quantities": [{"quantity": "the donor level, at which it stops being positive, in eV below the conduction-band bottom", "methods_and_checks": ["Each member is one guest atom in a supercell at one k-point, corrected for the cell's size, and usually by a larger cell in r²SCAN, which in narrow gaps has four. With VASP its structures were searched for in PBEsol and relaxed in r²SCAN, with rVV10 where that is named. The hybrids HSE06 and DD-RSH-CAM, in our DFT code, start mainly from those and from each other's, and r²SCAN's levels are set against HSE06's band edges, so the three aren't independent. Spin–orbit coupling is left out. Where an element has several sites, members may be on different ones. A value that isn't settled is left out, and the members' own records have further doubts. On 104 measured levels r²SCAN was 14% of the gap off on average, which passed our mark. It missed on 3d metals on a site and in Ge. On 105 measured levels HSE06 was 13% of the gap off on average, which passed our mark. It missed on 3d metals on a site, on interstitials and in Ge. On 98 measured levels DD-RSH-CAM was 16% of the gap off on average, which passed our mark. It missed on 3d metals on a site, on interstitials, in Ge, on single acceptors, on interstitial hydrogen and on 3d metals. The tests of the method as it's run here weren't blind: the calculation, and our rules for which values count, were refined after results on those cases had been seen, though nothing was fitted to them. In earlier blind tests against measurement, all three passed our mark on hydrogen and missed it on single donors, and r²SCAN passed it on 3d metals and missed it on single acceptors. A level in the gap is never negative, so the tally of signs says nothing here."], "members": [{"member": "H", "note": "It is (+1/−1) in each method.", "r²SCAN+rVV10": 0.47, "HSE06": 0.46, "DD-RSH-CAM": 0.36}, {"member": "B", "note": "It is (+1/−3) in DD-RSH-CAM. It isn't settled in r²SCAN+rVV10 and HSE06.", "DD-RSH-CAM": 0.15}, {"member": "C", "note": "None is counted, though there may be one, in r²SCAN+rVV10. It isn't settled in HSE06 and DD-RSH-CAM."}, {"member": "N", "note": "None is counted, though there may be one, in r²SCAN+rVV10. It isn't settled in HSE06 and DD-RSH-CAM."}, {"member": "O", "note": "None was found in each method."}, {"member": "F", "note": "It is (+1/−1) in each method.", "r²SCAN+rVV10": 0.46, "HSE06": 0.44, "DD-RSH-CAM": 0.35}, {"member": "Si", "note": "None is counted, though there may be one, in each method."}, {"member": "P", "note": "It is (+1/−1) in each method.", "r²SCAN+rVV10": 0.9, "HSE06": 0.79, "DD-RSH-CAM": 0.76}, {"member": "S", "note": "None is counted, though there may be one, in r²SCAN+rVV10. It isn't settled in HSE06 and DD-RSH-CAM."}, {"member": "Cl", "note": "It is (+1/−1) in each method.", "r²SCAN+rVV10": 0.31, "HSE06": 0.2, "DD-RSH-CAM": 0.17}, {"member": "Ge", "note": "None is counted, though there may be one, in each method."}, {"member": "Br", "note": "It is (+1/−1) in each method.", "r²SCAN+rVV10": 0.24, "HSE06": 0.17, "DD-RSH-CAM": 0.13}, {"member": "Sn", "note": "None is counted, though there may be one, in each method."}, {"member": "Sb", "note": "It is (+1/−1) in r²SCAN+rVV10 and DD-RSH-CAM. It isn't settled in HSE06. HSE06 isn't given the part of the larger supercell's change that it has already gained.", "r²SCAN+rVV10": 0.74, "DD-RSH-CAM": 0.58}, {"member": "Te", "note": "None was found in each method."}, {"member": "I", "note": "It is (+1/−1) in each method.", "r²SCAN+rVV10": 0.3, "HSE06": 0.25, "DD-RSH-CAM": 0.21}, {"member": "Bi", "note": "It is (+1/−1) in r²SCAN+rVV10 and DD-RSH-CAM. It isn't settled in HSE06.", "r²SCAN+rVV10": 0.66, "DD-RSH-CAM": 0.51}], "agreement": {"margin": 0.05, "all methods": {"on_each_member's_sign": {"agree": 8, "disagree": 0}, "on_each_pair's_order": {"agree": 25, "disagree": 0, "too_close_to_tell": 3}}, "r²SCAN+rVV10 against DD-RSH-CAM": {"on_each_member's_sign": {"agree": 8, "disagree": 0}, "on_each_pair's_order": {"agree": 25, "disagree": 0, "too_close_to_tell": 3}, "mean_difference": 0.126, "mean_absolute_difference_as_percent_of_the_mean_size": 32.9, "mean_absolute_difference_in_changes_between_members_as_percent_of_their_mean_size": 11.0}, "HSE06 against DD-RSH-CAM": {"on_each_member's_sign": {"agree": 6, "disagree": 0}, "on_each_pair's_order": {"agree": 12, "disagree": 0, "too_close_to_tell": 3}, "mean_difference": 0.055, "mean_absolute_difference_as_percent_of_the_mean_size": 16.7, "mean_absolute_difference_in_changes_between_members_as_percent_of_their_mean_size": 13.7}}}, {"quantity": "the acceptor level, at which it turns negative, in eV above the valence-band top", "methods_and_checks": ["Each member is one guest atom in a supercell at one k-point, corrected for the cell's size, and usually by a larger cell in r²SCAN, which in narrow gaps has four. With VASP its structures were searched for in PBEsol and relaxed in r²SCAN, with rVV10 where that is named. The hybrids HSE06 and DD-RSH-CAM, in our DFT code, start mainly from those and from each other's, and r²SCAN's levels are set against HSE06's band edges, so the three aren't independent. Spin–orbit coupling is left out. Where an element has several sites, members may be on different ones. A value that isn't settled is left out, and the members' own records have further doubts. On 104 measured levels r²SCAN was 14% of the gap off on average, which passed our mark. It missed on 3d metals on a site and in Ge. On 105 measured levels HSE06 was 13% of the gap off on average, which passed our mark. It missed on 3d metals on a site, on interstitials and in Ge. On 98 measured levels DD-RSH-CAM was 16% of the gap off on average, which passed our mark. It missed on 3d metals on a site, on interstitials, in Ge, on single acceptors, on interstitial hydrogen and on 3d metals. The tests of the method as it's run here weren't blind: the calculation, and our rules for which values count, were refined after results on those cases had been seen, though nothing was fitted to them. In earlier blind tests against measurement, all three passed our mark on hydrogen and missed it on single donors, and r²SCAN passed it on 3d metals and missed it on single acceptors. A level in the gap is never negative, so the tally of signs says nothing here."], "members": [{"member": "H", "note": "It is (+1/−1) in each method.", "r²SCAN+rVV10": 0.59, "HSE06": 0.56, "DD-RSH-CAM": 0.57}, {"member": "B", "note": "It is (+1/−3) in DD-RSH-CAM. It isn't settled in r²SCAN+rVV10 and HSE06.", "DD-RSH-CAM": 0.79}, {"member": "C", "note": "It is (0/−2) in r²SCAN+rVV10. It isn't settled in HSE06 and DD-RSH-CAM.", "r²SCAN+rVV10": 0.27}, {"member": "N", "note": "A hydrogen-like model gives it in r²SCAN+rVV10. It isn't settled in HSE06 and DD-RSH-CAM.", "r²SCAN+rVV10": 0.0}, {"member": "O", "note": "It is (0/−2) in each method.", "r²SCAN+rVV10": 0.67, "HSE06": 0.68, "DD-RSH-CAM": 0.68}, {"member": "F", "note": "It is (+1/−1) in each method.", "r²SCAN+rVV10": 0.6, "HSE06": 0.58, "DD-RSH-CAM": 0.59}, {"member": "Si", "note": "It is (0/−2) in each method.", "r²SCAN+rVV10": 0.4, "HSE06": 0.5, "DD-RSH-CAM": 0.42}, {"member": "P", "note": "It is (+1/−1) in each method.", "r²SCAN+rVV10": 0.16, "HSE06": 0.23, "DD-RSH-CAM": 0.18}, {"member": "S", "note": "It is (0/−2) in r²SCAN+rVV10. It isn't settled in HSE06 and DD-RSH-CAM.", "r²SCAN+rVV10": 0.88}, {"member": "Cl", "note": "It is (+1/−1) in each method.", "r²SCAN+rVV10": 0.75, "HSE06": 0.82, "DD-RSH-CAM": 0.76}, {"member": "Ge", "note": "It is (0/−2) in each method.", "r²SCAN+rVV10": 0.49, "HSE06": 0.61, "DD-RSH-CAM": 0.55}, {"member": "Br", "note": "It is (+1/−1) in each method.", "r²SCAN+rVV10": 0.82, "HSE06": 0.85, "DD-RSH-CAM": 0.81}, {"member": "Sn", "note": "It is (0/−2) in each method.", "r²SCAN+rVV10": 0.59, "HSE06": 0.71, "DD-RSH-CAM": 0.65}, {"member": "Sb", "note": "It is (+1/−1) in r²SCAN+rVV10 and DD-RSH-CAM. It isn't settled in HSE06. HSE06 isn't given the part of the larger supercell's change that it has already gained.", "r²SCAN+rVV10": 0.32, "DD-RSH-CAM": 0.35}, {"member": "Te", "note": "None was found in each method."}, {"member": "I", "note": "It is (+1/−1) in each method.", "r²SCAN+rVV10": 0.76, "HSE06": 0.78, "DD-RSH-CAM": 0.73}, {"member": "Bi", "note": "It is (+1/−1) in r²SCAN+rVV10 and DD-RSH-CAM. It isn't settled in HSE06.", "r²SCAN+rVV10": 0.4, "DD-RSH-CAM": 0.43}], "agreement": {"margin": 0.05, "all methods": {"on_each_member's_sign": {"agree": 12, "disagree": 0}, "on_each_pair's_order": {"agree": 56, "disagree": 0, "too_close_to_tell": 10}}, "DD-RSH-CAM against r²SCAN+rVV10": {"on_each_member's_sign": {"agree": 12, "disagree": 0}, "on_each_pair's_order": {"agree": 56, "disagree": 0, "too_close_to_tell": 10}, "mean_difference": 0.0142, "mean_absolute_difference_as_percent_of_the_mean_size": 4.7, "mean_absolute_difference_in_changes_between_members_as_percent_of_their_mean_size": 14.5}, "HSE06 against r²SCAN+rVV10": {"on_each_member's_sign": {"agree": 10, "disagree": 0}, "on_each_pair's_order": {"agree": 37, "disagree": 0, "too_close_to_tell": 8}, "mean_difference": 0.049, "mean_absolute_difference_as_percent_of_the_mean_size": 10.1, "mean_absolute_difference_in_changes_between_members_as_percent_of_their_mean_size": 29.7}}}, {"quantity": "formation energy from the elements at 0 K, with the Fermi level in mid-gap, in eV", "methods_and_checks": ["The guest comes from its element at 0 K, and any atom that it replaces returns to its own, so no compound limits their chemical potentials. The Fermi level is in the middle of HSE06's gap, and each method has its own lowest charge there. The elements have r²SCAN's structures and magnetic orders in each method, but for weak moments and moves worth under 0.05 eV, and any change that r²SCAN found in a larger supercell is added in each. Unless it's noted otherwise, the r²SCAN and rev-vdW-DF2 values are VASP's, shifted by our DFT code's difference from it on single points in r²SCAN. The HSE06 value comes from the same code and supercells as its levels, with no dispersion forces. The rev-vdW-DF2 value comes from single points in VASP on r²SCAN's structures and spins, at each charge within 0.5 eV of the lowest in r²SCAN. HSE06's and rev-vdW-DF2's formation energies haven't been checked against measurements."], "members": [{"member": "H", "r²SCAN+rVV10": 0.86, "HSE06": 0.57, "rev-vdW-DF2": 0.93}, {"member": "B", "r²SCAN+rVV10": 1.71, "rev-vdW-DF2": 1.96}, {"member": "C", "r²SCAN+rVV10": 3.37, "rev-vdW-DF2": 3.77}, {"member": "N", "r²SCAN+rVV10": 1.82, "rev-vdW-DF2": 1.93}, {"member": "O", "r²SCAN+rVV10": -1.09, "HSE06": -0.98, "rev-vdW-DF2": -1.09}, {"member": "F", "r²SCAN+rVV10": -2.15, "HSE06": -2.21, "rev-vdW-DF2": -2.02}, {"member": "Si", "r²SCAN+rVV10": 1.31, "HSE06": 1.25, "rev-vdW-DF2": 1.42}, {"member": "P", "r²SCAN+rVV10": 0.74, "HSE06": 0.59, "rev-vdW-DF2": 0.87}, {"member": "S", "r²SCAN+rVV10": -0.02, "rev-vdW-DF2": -0.06}, {"member": "Cl", "r²SCAN+rVV10": -0.62, "HSE06": -0.64, "rev-vdW-DF2": -0.73}, {"member": "Ge", "note": "The charge in mid-gap is −2 in r²SCAN+rVV10, 0 in HSE06, −2 in rev-vdW-DF2.", "r²SCAN+rVV10": 1.3, "HSE06": 1.15, "rev-vdW-DF2": 1.38}, {"member": "Br", "r²SCAN+rVV10": -0.22, "HSE06": -0.34, "rev-vdW-DF2": -0.25}, {"member": "Sn", "r²SCAN+rVV10": 1.11, "HSE06": 1.0, "rev-vdW-DF2": 1.12}, {"member": "Sb", "note": "HSE06 isn't given the part of the larger supercell's change that it has already gained.", "r²SCAN+rVV10": 0.91, "rev-vdW-DF2": 0.94}, {"member": "Te", "r²SCAN+rVV10": 0.17, "HSE06": 0.17, "rev-vdW-DF2": 0.22}, {"member": "I", "r²SCAN+rVV10": 0.24, "HSE06": 0.21, "rev-vdW-DF2": 0.16}, {"member": "Bi", "r²SCAN+rVV10": 0.95, "rev-vdW-DF2": 0.98}], "agreement": {"margin": 0.1, "all methods": {"on_each_member's_sign": {"agree": 16, "disagree": 0, "too_close_to_tell": 1}, "on_each_pair's_order": {"agree": 128, "disagree": 0, "too_close_to_tell": 8}}, "rev-vdW-DF2 against r²SCAN+rVV10": {"on_each_member's_sign": {"agree": 16, "disagree": 0, "too_close_to_tell": 1}, "on_each_pair's_order": {"agree": 128, "disagree": 0, "too_close_to_tell": 8}, "mean_difference": 0.0671, "mean_absolute_difference_as_percent_of_the_mean_size": 8.9, "mean_absolute_difference_in_changes_between_members_as_percent_of_their_mean_size": 9.5}, "HSE06 against r²SCAN+rVV10": {"on_each_member's_sign": {"agree": 11, "disagree": 0}, "on_each_pair's_order": {"agree": 52, "disagree": 0, "too_close_to_tell": 3}, "mean_difference": -0.08, "mean_absolute_difference_as_percent_of_the_mean_size": 11.2, "mean_absolute_difference_in_changes_between_members_as_percent_of_their_mean_size": 9.3}}}, {"quantity": "its charge with the Fermi level in mid-gap", "methods_and_checks": ["Each member is one guest atom in a supercell at one k-point, corrected for the cell's size, and usually by a larger cell in r²SCAN, which in narrow gaps has four. With VASP its structures were searched for in PBEsol and relaxed in r²SCAN, with rVV10 where that is named. The hybrids HSE06 and DD-RSH-CAM, in our DFT code, start mainly from those and from each other's, and r²SCAN's levels are set against HSE06's band edges, so the three aren't independent. Spin–orbit coupling is left out. Where an element has several sites, members may be on different ones. A value that isn't settled is left out, and the members' own records have further doubts. On 104 measured levels r²SCAN was 14% of the gap off on average, which passed our mark. It missed on 3d metals on a site and in Ge. On 105 measured levels HSE06 was 13% of the gap off on average, which passed our mark. It missed on 3d metals on a site, on interstitials and in Ge. On 98 measured levels DD-RSH-CAM was 16% of the gap off on average, which passed our mark. It missed on 3d metals on a site, on interstitials, in Ge, on single acceptors, on interstitial hydrogen and on 3d metals. The tests of the method as it's run here weren't blind: the calculation, and our rules for which values count, were refined after results on those cases had been seen, though nothing was fitted to them. In earlier blind tests against measurement, all three passed our mark on hydrogen and missed it on single donors, and r²SCAN passed it on 3d metals and missed it on single acceptors. In the tallies, a charge of 0 or two equal charges count as too close to tell."], "members": [{"member": "H", "r²SCAN+rVV10": 1.0, "HSE06": 1.0, "DD-RSH-CAM": 1.0}, {"member": "B", "r²SCAN+rVV10": 1.0, "DD-RSH-CAM": 1.0}, {"member": "C", "r²SCAN+rVV10": -2.0}, {"member": "N", "r²SCAN+rVV10": -1.0}, {"member": "O", "r²SCAN+rVV10": 0.0, "HSE06": 0.0, "DD-RSH-CAM": 0.0}, {"member": "F", "r²SCAN+rVV10": 1.0, "HSE06": 1.0, "DD-RSH-CAM": 1.0}, {"member": "Si", "r²SCAN+rVV10": -2.0, "HSE06": -2.0, "DD-RSH-CAM": -2.0}, {"member": "P", "r²SCAN+rVV10": -1.0, "HSE06": -1.0, "DD-RSH-CAM": -1.0}, {"member": "S", "r²SCAN+rVV10": 0.0}, {"member": "Cl", "r²SCAN+rVV10": 1.0, "HSE06": 1.0, "DD-RSH-CAM": 1.0}, {"member": "Ge", "r²SCAN+rVV10": -2.0, "HSE06": 0.0, "DD-RSH-CAM": 0.0}, {"member": "Br", "r²SCAN+rVV10": 1.0, "HSE06": 1.0, "DD-RSH-CAM": 1.0}, {"member": "Sn", "r²SCAN+rVV10": 0.0, "HSE06": 0.0, "DD-RSH-CAM": 0.0}, {"member": "Sb", "note": "HSE06 isn't given the part of the larger supercell's change that it has already gained.", "r²SCAN+rVV10": -1.0}, {"member": "Te", "r²SCAN+rVV10": 0.0, "HSE06": 0.0, "DD-RSH-CAM": 0.0}, {"member": "I", "r²SCAN+rVV10": 1.0, "HSE06": 1.0, "DD-RSH-CAM": 1.0}, {"member": "Bi", "r²SCAN+rVV10": -1.0, "DD-RSH-CAM": -1.0}], "agreement": {"all methods": {"on_each_member's_sign": {"agree": 9, "disagree": 0, "too_close_to_tell": 4}, "on_each_pair's_order": {"agree": 53, "disagree": 2, "too_close_to_tell": 23}}, "DD-RSH-CAM against r²SCAN+rVV10": {"on_each_member's_sign": {"agree": 9, "disagree": 0, "too_close_to_tell": 4}, "on_each_pair's_order": {"agree": 53, "disagree": 2, "too_close_to_tell": 23}, "mean_difference": 0.154, "mean_absolute_difference_as_percent_of_the_mean_size": 16.7, "mean_absolute_difference_in_changes_between_members_as_percent_of_their_mean_size": 24.0}, "HSE06 against r²SCAN+rVV10": {"on_each_member's_sign": {"agree": 7, "disagree": 0, "too_close_to_tell": 4}, "on_each_pair's_order": {"agree": 37, "disagree": 1, "too_close_to_tell": 17}, "mean_difference": 0.182, "mean_absolute_difference_as_percent_of_the_mean_size": 20.0, "mean_absolute_difference_in_changes_between_members_as_percent_of_their_mean_size": 27.8}}}, {"quantity": "the distance from the guest to its nearest atom at that charge, in Å", "methods_and_checks": ["It is VASP's, in the first supercell, after a search in PBEsol, and wasn't checked against measurement. Each functional relaxes from the last one's structure, and stops once it's predicted to gain under 8 meV more (16 in r²SCAN, after its first step), so distances may be a few hundredths of an Å off its own minimum, or still the last one's."], "members": [{"member": "H", "r²SCAN+rVV10": 1.56}, {"member": "B", "r²SCAN+rVV10": 2.04}, {"member": "C", "r²SCAN+rVV10": 1.84}, {"member": "N", "r²SCAN+rVV10": 1.89}, {"member": "O", "r²SCAN+rVV10": 1.72}, {"member": "F", "r²SCAN+rVV10": 1.81}, {"member": "Si", "r²SCAN+rVV10": 2.44}, {"member": "P", "r²SCAN+rVV10": 2.37}, {"member": "S", "r²SCAN+rVV10": 2.22}, {"member": "Cl", "r²SCAN+rVV10": 2.72}, {"member": "Ge", "r²SCAN+rVV10": 2.53}, {"member": "Br", "r²SCAN+rVV10": 2.74}, {"member": "Sn", "r²SCAN+rVV10": 2.74}, {"member": "Sb", "note": "HSE06 isn't given the part of the larger supercell's change that it has already gained.", "r²SCAN+rVV10": 2.7}, {"member": "Te", "r²SCAN+rVV10": 2.69}, {"member": "I", "r²SCAN+rVV10": 2.87}, {"member": "Bi", "r²SCAN+rVV10": 2.79}]}]}